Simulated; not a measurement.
{"formula": "MgTiRhAl", "space_group": "F-43m", "property": "piezoelectric response", "method": {"name": "r²SCAN, from the Berry phases and stresses of strained cells, the Born charges and the vibrations at Γ, at 0 K", "program": "dft", "known_error": "In our tests of r²SCAN on three crystals like wurtzite, d₃₃ was 2 to 20% from the measured one, and a soft crystal's coefficients, or those whose electrons' and atoms' parts largely cancel, can be much further off."}, "notes": ["The coefficients are the independent ones of one domain, in Voigt's notation, with x along a and y in the plane of a and b. e is for a held strain, and d for a free crystal. Both change sign in the inverted crystal.", "The remaining notes are on the crystal's structure and ground state.", "In an intermetallic compound, boride, carbide or silicide of a transition metal, the gap in r²SCAN can be too wide as well as too narrow."], "structure": {"cell": {"a": 6.227}, "sites": [["Mg", "4a", 0, 0, 0], ["Ti", "4c", 0.25, 0.25, 0.25], ["Rh", "4b", 0.5, 0.5, 0.5], ["Al", "4d", 0.75, 0.75, 0.75]], "relaxed_in": "r²SCAN", "starting_structure": "a calculated one from the Open Quantum Materials Database"}, "values": {"largest_longitudinal_e_C_per_m2": 0.32, "largest_longitudinal_d_pC_per_N": 1.5, "largest_shear_d_pC_per_N": 2.6, "size_of_hydrostatic_d_pC_per_N": 0.0, "largest_longitudinal_g_mV_m_per_N": 4.3, "largest_thickness_coupling_k2_percent": 0.1, "largest_shear_thickness_coupling_k2_percent": 0.2, "largest_clamped_film_e31f_C_per_m2": 0.28, "largest_harvesting_figure_GPa": 0.22, "e_C_per_m2": {"e14": -0.28}, "d_pC_per_N": {"d14": -2.6}, "elastic_constants_GPa": {"C11": 187, "C12": 118, "C44": 106}}, "ground_state": {"method": "r²SCAN", "program": "dft", "energy_above_hull_meV_per_atom": 66, "magnetic_order": "none"}, "notes_on_the_results": {"notes": ["The longitudinal e is largest in size along [111], at −0.32 C/m². Of that, +0.17 comes from the electrons with the atoms held, and −0.49 from the atoms' shifts, to which the vibration at 181 cm⁻¹ (48% Rh, 23% Mg and 20% Ti, by kinetic energy) gives −0.55.", "A plate's most nearly longitudinal thickness vibration has a coupling k² of up to 0.1%, with the plate's normal along [111]. Along it, the static permittivity with the cell held is 39.8, and the stiffness against stretching is 282 GPa. A shear thickness vibration's k² is up to 0.2%, with the normal along [110]. Its motion is along (x, y, z) = (0.00, 0.00, 1.00), with an e of 0.28 C/m² in size and a stiffness at zero field of 106 GPa. The static permittivity along that normal is 39.8.", "In a film that its substrate holds in the plane, the transverse coefficient e₃₁,f, which is the charge on its faces for a stretch in the plane, is up to 0.28 C/m² in size, with the film's normal along [001]. With that normal, e₃₁,f is −0.28 C/m² for a stretch along (x, y, z) = (0.71, 0.71, 0.00), against +0.28 for one across that. Of the −0.28, +0.15 comes from the electrons with the atoms held, and −0.43 from the atoms' shifts, to which the vibration at 181 cm⁻¹ (48% Rh, 23% Mg and 20% Ti, by kinetic energy) gives −0.48. The harvesting figure e₃₁,f²/ε is up to 0.22 GPa, with the normal along [001], where the film's relative permittivity is 39.8.", "In size, the largest longitudinal d is 1.5 pC/N, along [111]. The largest voltage coefficient g of a plate with electrodes on its faces, which is d over the free crystal's permittivity, both along its normal, is 4.3 mV m/N, along [111]. The largest shear coefficient of any cut is 2.6 pC/N in size, with the field along [001], and the shear in the plane normal to the field. The crystal isn't polar, so an equal pressure on all sides gives no polarisation."]}, "run_times": {"this_property": ["r²SCAN DFPT Γ-point phonons, permittivity and Born charges with their ground state (4 atoms, 7×7×7 k-mesh, further k-points of its own for the field's response): 10 s on 4 vCPUs (AMD EPYC).", "r²SCAN single point with Berry-phase polarisation, 3 runs (4 atoms, 8×8×8 k-mesh): 4 to 7 s each on 4 vCPUs (AMD EPYC), summing to 17 s.", "Together these used 1.8 vCPU-minutes."]}}